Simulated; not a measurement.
{"material": "amorphous SiO₂/largely crystalline HfO₂ with an oxide layer of 50% Ac and 50% Tl, at 3.6×10¹⁴ cations/cm²", "family": "thinner and thicker dipole layers between amorphous silica and largely crystalline hafnia", "design": {"dopant": "Ac", "codopant": "Tl", "share": 50, "cations": 4}, "added_cations_1e14_per_cm2": {"Ac": 1.81, "Tl": 1.81}, "method": "Learned potentials made this structure. NEP89 quenched the two films, and PET-MAD relaxed them, and then, with every mass set to 25 u, melted the middle of the stack at 5000 K, held it at 3200 K for 4.5 ps, cooled it to 1400 K in 9 ps and then to 100 K, and relaxed it. r²SCAN at 500 eV (PAW, Γ point, dipole correction) then relaxed it for up to 12 steps, towards 0.12 eV/Å. Atoms tagged 0 stayed where the potentials put them, and those tagged 2 moved as one body. The undoped stacks' and crystalline oxides' values were calculated beforehand in the DFT code, with the same PAW files. A threshold shift is the vacuum step of a blank, which is the same stack with a layer of HfO₂, less this stack's. The blank's layer has as many cations as this one. What HSE06 adds to the blank is taken from a blank with eight. No cell was tested for whether bonds still join the silica to the hafnia.", "check_against_measurements": "At this dose the method failed its check. With La, Al and Y, mean shifts from the blank were 0.165 V off, where predicting no shift gives 0.166, though the three came out in the measured order. From the stack with no layer, which wasn't the check's zero, they were 0.05 V off. The measured values were interpolated or scaled from other doses, and the other elements and quantities are unchecked at this one. No measured shift was compared for Ac. No measured shift was compared for Tl.", "limits": "There is no silicon channel, gate metal or fixed charge, and the layer was put at the interface by hand. The potentials have no explicit long-range electrostatics. PET-MAD's energies favour large dipoles more than r²SCAN's do, so it probably exaggerates differences between layers. The slab's free faces can set its gap. The melt's height is fixed by an assumed volume for each oxide, which the added thickness mostly repeats.", "note": "This is one small glass. Its step scatters from glass to glass by 0.6 to 1.2 V, depending on the layer, so only the mean of many is a prediction. A state's shares are as the DFT code divides it among the atoms, and another division would give other shares.", "zero_of_the_shifts": "The blank only adds HfO₂ to HfO₂, which should shift nothing, yet its vacuum step lies 0.21 ± 0.05 V from that of the stack with no layer, for an unknown cause. So the zero of these shifts is unsure by about that much, and those from the blank were mostly more negative than the measured ones.", "threshold_shift_of_all_cells_V": {"mean": -0.551, "standard_error": 0.073, "cells": 127, "mean_from_the_stack_with_no_layer": -0.332}, "r2SCAN": {"vacuum_step_hafnia_less_silica_eV": -2.612, "slab_gap_eV": 3.191, "highest_filled_state_shares": {"Si": 0.04, "O": 0.94, "Hf": 0.0, "Ac": 0.02, "Tl": 0.0}, "lowest_empty_state_shares": {"Si": 0.0, "O": 0.39, "Hf": 0.61, "Ac": 0.0, "Tl": 0.0}, "threshold_shift_V": 0.788, "largest_force_left_eV_per_angstrom": 0.061, "dopants": {"Ac": {"effective_coordination_number": 4.97, "oxygen_bond_angstrom": 2.5, "share_of_its_oxygens_on_Si": 0.88, "share_of_its_oxygens_on_Hf": 0.25}, "Tl": {"effective_coordination_number": 4.34, "oxygen_bond_angstrom": 2.704, "share_of_its_oxygens_on_Si": 0.91, "share_of_its_oxygens_on_Hf": 0.36}}, "Si_O_Si_bridges": 42, "oxygens_on_one_Si": 12, "O_O_bonds": 0}, "structure_from_the_learned_potentials": {"cell_angstrom": [10.5, 10.5, 28.0], "elements": "Si O Si O O O O O O Si O O Si O O O Si O O O Si O O O Si O O O O O Si O Si Si Si Si Si Si O O O O O Si Si O O O Si O O Si O Si Si O O Si O Si O O O O Si O O O O O Si O O Hf O O O O O O O O Hf Hf O Hf O O Hf O O O O O O O O O Hf Hf Hf Hf Hf Hf Hf O Hf O O O O O Hf Hf Hf Hf O O O Hf O O O Hf O O O Hf O O O O O Hf Hf O O O O Hf O Hf O O Ac Ac O Tl O O O Tl", "tags": "00101001100001000111111100000101000011100011011011010110011001000110111021122122111211212121211222121211122111121121221122221122221212211212122111111111", "positions_angstrom": [[4.132, 8.754, 5.951], [2.688, 8.373, 5.249], [0.864, 0.184, 14.444], [7.721, 10.191, 6.312], [9.876, 5.101, 10.719], [3.812, 10.216, 6.558], [1.936, 1.716, 6.069], [4.129, 2.837, 10.25], [3.912, 9.715, 11.753], [5.612, 3.394, 6.663], [0.353, 2.418, 8.159], [10.269, 0.332, 6.665], [8.254, 7.881, 8.486], [9.226, 2.549, 10.37], [8.756, 3.938, 7.921], [3.432, 5.638, 8.369], [9.342, 2.672, 8.752], [1.657, 3.498, 9.996], [1.563, 4.779, 12.303], [6.695, 2.822, 10.756], [3.732, 8.105, 11.383], [5.53, 5.124, 10.199], [2.969, 10.285, 17.118], [1.494, 6.157, 9.961], [0.407, 1.832, 6.621], [3.043, 1.366, 8.338], [9.001, 9.326, 8.469], [4.945, 4.82, 6.239], [0.233, 7.231, 5.57], [7.851, 0.893, 12.293], [9.237, 6.753, 6.009], [3.452, 7.943, 9.782], [8.638, 3.799, 6.294], [2.546, 6.866, 8.994], [3.883, 5.871, 6.814], [1.753, 7.31, 6.096], [1.035, 4.825, 10.772], [2.871, 0.445, 12.165], [2.248, 1.079, 10.802], [9.83, 2.774, 5.793], [2.514, 5.866, 5.919], [5.71, 3.415, 8.267], [8.586, 2.979, 12.956], [8.464, 1.471, 13.759], [7.04, 8.724, 6.093], [5.239, 4.804, 12.798], [0.918, 9.302, 15.352], [8.46, 1.379, 8.274], [5.52, 3.548, 9.86], [9.829, 0.692, 14.125], [4.424, 7.41, 6.839], [8.894, 6.35, 11.206], [5.634, 8.903, 5.288], [5.782, 5.789, 11.667], [8.051, 2.345, 11.477], [9.16, 6.843, 7.632], [8.917, 5.226, 5.581], [2.701, 2.227, 9.752], [8.303, 7.297, 9.99], [3.354, 1.25, 6.77], [6.888, 8.104, 7.614], [7.445, 5.781, 11.822], [7.098, 3.296, 5.997], [4.581, 2.198, 6.258], [8.854, 0.055, 7.424], [5.508, 5.419, 15.798], [3.669, 1.528, 13.043], [1.863, 7.658, 7.716], [9.614, 7.026, 12.46], [5.156, 7.307, 11.692], [4.484, 6.665, 15.59], [8.114, 7.74, 5.346], [9.146, 1.556, 22.697], [7.008, 1.544, 17.09], [8.037, 5.06, 19.066], [6.338, 1.554, 22.747], [9.147, 5.058, 22.694], [5.323, 8.455, 18.642], [1.408, 3.305, 20.935], [3.903, 8.554, 22.698], [5.372, 5.175, 18.63], [0.601, 6.956, 17.042], [1.423, 8.851, 17.385], [10.442, 10.303, 22.324], [1.598, 1.428, 15.187], [4.344, 3.253, 18.602], [3.898, 1.561, 22.693], [3.577, 6.508, 14.319], [7.775, 1.555, 21.224], [8.25, 3.448, 17.012], [3.939, 6.804, 20.738], [0.476, 0.232, 17.74], [9.153, 8.556, 22.697], [5.718, 10.45, 17.003], [1.471, 4.891, 15.29], [3.895, 5.058, 22.698], [6.336, 5.054, 22.748], [3.932, 3.312, 20.738], [6.829, 4.922, 17.238], [5.192, 6.805, 22.324], [6.762, 8.642, 17.231], [2.526, 5.056, 21.222], [9.396, 3.483, 18.642], [9.42, 6.842, 18.536], [4.09, 6.79, 18.732], [6.658, 3.305, 20.934], [10.444, 6.805, 22.319], [7.481, 1.54, 15.038], [0.544, 3.069, 17.578], [8.325, 1.572, 18.896], [7.886, 6.811, 17.1], [9.184, 3.304, 20.74], [1.576, 5.015, 17.222], [1.89, 1.631, 17.143], [7.774, 5.055, 21.223], [4.326, 10.369, 18.597], [9.186, 10.304, 20.74], [1.088, 5.056, 22.745], [10.499, 8.554, 18.84], [9.282, 10.187, 18.662], [1.087, 1.554, 22.751], [6.344, 8.556, 22.749], [6.661, 10.304, 20.932], [5.187, 3.305, 22.322], [5.761, 3.131, 17.058], [5.453, 7.953, 15.846], [6.662, 6.806, 20.937], [5.194, 10.303, 22.322], [1.411, 10.306, 20.935], [3.937, 10.302, 20.741], [3.332, 6.646, 16.861], [9.187, 6.806, 20.737], [0.036, 5.178, 18.698], [2.53, 8.556, 21.224], [2.524, 1.556, 21.224], [2.897, 1.588, 19.039], [2.808, 5.106, 19.05], [1.414, 6.807, 20.93], [8.195, 10.116, 16.995], [10.438, 3.304, 22.324], [2.472, 7.611, 12.183], [7.779, 8.555, 21.225], [1.094, 8.554, 22.747], [2.746, 8.462, 19.017], [3.291, 3.869, 13.766], [1.106, 6.977, 13.831], [7.98, 8.552, 19.07], [8.014, 5.168, 14.138], [5.47, 1.537, 18.903], [1.616, 10.336, 13.045], [3.075, 3.35, 17.017], [5.496, 10.222, 13.86]]}, "structure_after_r2SCAN": {"cell_angstrom": [10.5, 10.5, 28.0], "elements": "Si O Si O O O O O O Si O O Si O O O Si O O O Si O O O Si O O O O O Si O Si Si Si Si Si Si O O O O O Si Si O O O Si O O Si O Si Si O O Si O Si O O O O Si O O O O O Si O O Hf O O O O O O O O Hf Hf O Hf O O Hf O O O O O O O O O Hf Hf Hf Hf Hf Hf Hf O Hf O O O O O Hf Hf Hf Hf O O O Hf O O O Hf O O O Hf O O O O O Hf Hf O O O O Hf O Hf O O Ac Ac O Tl O O O Tl", "tags": "00101001100001000111111100000101000011100011011011010110011001000110111021122122111211212121211222121211122111121121221122221122221212211212122111111111", "positions_angstrom": [[4.132, 8.754, 5.951], [2.688, 8.373, 5.249], [0.86, 0.312, 14.341], [7.721, 10.191, 6.312], [9.847, 5.121, 10.672], [3.812, 10.216, 6.558], [1.936, 1.716, 6.069], [4.109, 2.862, 10.241], [3.921, 9.752, 11.676], [5.612, 3.394, 6.663], [0.353, 2.418, 8.159], [10.269, 0.332, 6.665], [8.254, 7.881, 8.486], [9.24, 2.576, 10.362], [8.756, 3.938, 7.921], [3.432, 5.638, 8.369], [9.342, 2.672, 8.752], [1.644, 3.538, 9.968], [1.523, 4.841, 12.272], [6.684, 2.9, 10.729], [3.728, 8.137, 11.33], [5.458, 5.166, 10.182], [2.993, 10.452, 16.966], [1.461, 6.187, 9.935], [0.407, 1.832, 6.621], [3.043, 1.366, 8.338], [9.001, 9.326, 8.469], [4.945, 4.82, 6.239], [0.233, 7.231, 5.57], [7.847, 0.98, 12.243], [9.237, 6.753, 6.009], [3.495, 7.938, 9.734], [8.638, 3.799, 6.294], [2.546, 6.866, 8.994], [3.883, 5.871, 6.814], [1.753, 7.31, 6.096], [1.008, 4.859, 10.745], [2.887, 0.48, 12.104], [2.228, 1.122, 10.772], [9.83, 2.774, 5.793], [2.514, 5.866, 5.919], [5.71, 3.415, 8.267], [8.592, 3.081, 12.893], [8.465, 1.588, 13.683], [7.04, 8.724, 6.093], [5.249, 4.837, 12.794], [0.904, 9.458, 15.279], [8.46, 1.379, 8.274], [5.486, 3.591, 9.842], [9.822, 0.803, 14.052], [4.424, 7.41, 6.839], [8.856, 6.349, 11.168], [5.634, 8.903, 5.288], [5.75, 5.816, 11.646], [8.039, 2.43, 11.433], [9.16, 6.843, 7.632], [8.917, 5.226, 5.581], [2.684, 2.263, 9.72], [8.277, 7.321, 9.988], [3.354, 1.25, 6.77], [6.888, 8.104, 7.614], [7.411, 5.767, 11.757], [7.098, 3.296, 5.997], [4.581, 2.198, 6.258], [8.854, 0.055, 7.424], [5.507, 5.605, 15.707], [3.715, 1.524, 12.995], [1.863, 7.658, 7.716], [9.521, 7.013, 12.461], [5.139, 7.341, 11.696], [4.475, 6.827, 15.439], [8.114, 7.74, 5.346], [9.193, 1.732, 22.531], [7.021, 1.709, 16.952], [8.059, 5.233, 18.907], [6.384, 1.73, 22.581], [9.194, 5.234, 22.528], [5.362, 8.603, 18.466], [1.454, 3.481, 20.769], [3.949, 8.73, 22.532], [5.408, 5.353, 18.484], [0.603, 7.123, 16.907], [1.45, 9.011, 17.254], [10.488, 10.479, 22.157], [1.585, 1.582, 15.053], [4.371, 3.434, 18.435], [3.944, 1.737, 22.527], [3.544, 6.592, 14.204], [7.821, 1.732, 21.058], [8.281, 3.606, 16.854], [3.985, 6.98, 20.572], [0.515, 0.409, 17.628], [9.2, 8.733, 22.531], [5.736, 10.618, 16.865], [1.397, 4.991, 15.219], [3.941, 5.234, 22.532], [6.383, 5.23, 22.582], [3.979, 3.488, 20.572], [6.861, 5.091, 17.071], [5.238, 6.981, 22.158], [6.779, 8.811, 17.038], [2.573, 5.232, 21.056], [9.41, 3.649, 18.477], [9.442, 7.02, 18.354], [4.141, 6.955, 18.568], [6.704, 3.481, 20.768], [10.491, 6.981, 22.153], [7.465, 1.678, 14.94], [0.583, 3.22, 17.496], [8.341, 1.739, 18.758], [7.897, 6.989, 16.937], [9.23, 3.48, 20.574], [1.58, 5.178, 17.104], [1.913, 1.795, 16.997], [7.821, 5.232, 21.057], [4.354, 10.527, 18.43], [9.233, 10.48, 20.574], [1.134, 5.232, 22.579], [10.514, 8.727, 18.69], [9.304, 10.362, 18.491], [1.134, 1.73, 22.585], [6.39, 8.733, 22.583], [6.707, 10.48, 20.765], [5.233, 3.482, 22.155], [5.792, 3.306, 16.924], [5.436, 8.13, 15.678], [6.709, 6.982, 20.771], [5.241, 10.48, 22.156], [1.457, 10.482, 20.769], [3.984, 10.478, 20.574], [3.326, 6.836, 16.729], [9.234, 6.983, 20.571], [0.039, 5.349, 18.555], [2.576, 8.732, 21.058], [2.57, 1.732, 21.058], [2.926, 1.762, 18.886], [2.85, 5.267, 18.908], [1.46, 6.983, 20.763], [8.224, 10.282, 16.832], [10.484, 3.48, 22.158], [2.418, 7.708, 12.076], [7.826, 8.732, 21.059], [1.14, 8.73, 22.58], [2.79, 8.644, 18.88], [3.267, 3.915, 13.742], [1.077, 7.078, 13.763], [8.003, 8.73, 18.906], [8.043, 5.31, 14.053], [5.482, 1.709, 18.757], [1.604, 10.402, 12.966], [3.108, 3.505, 16.847], [5.606, 10.268, 13.588]]}, "run_times": ["melt and quench of 2 cells with the learned potential PET-MAD, 64 runs (152 atoms): 2,760 to 8,044 s each on 4 vCPUs (AMD EPYC).", "r²SCAN relaxation, 127 runs (152 atoms): 263 to 1,882 s each on 16 vCPUs (AMD EPYC, Intel Xeon).", "HSE06 single point, 4 runs (152 atoms): 665 to 1,235 s each on 16 vCPUs (AMD EPYC, Intel Xeon)."]}